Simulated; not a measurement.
{"formula": "MnPdSi", "space_group": "P-62m", "property": "surface energy and work function", "of": {"face": "(2 0 -2 1)", "terminations": ["MnSi, with MnPd2Si at 0.37 Å beneath it as cut", "Pd, with MnSi at 0.72 Å beneath it as cut"]}, "method": {"name": "r²SCAN on a slab", "program": "dft", "known_error": "In our r²SCAN tests on four faces of Fe and Ni, work functions were 0.25 to 1.0 eV too low, and Fe's mean surface energy matched measurement; other magnets' are untested."}, "notes": ["The slab was started in the crystal's magnetic order, and no other was tried at the face.", "The surface stress is rough: in our test on one face of a metal, it went from 0.8 to 1.9 N/m with the mesh and the thickness.", "The moments are sizes, for each element's outermost atoms, however deep those lie. Each is within a sphere whose radius is about 0.4 of its atom's shortest bond, so a change in that bond at the face changes the value by that alone.", "The cut breaks 18.8 Mn–Pd (2.78 to 2.93 Å), 13.7 Mn–Si (2.63 to 2.65 Å), 10.3 Pd–Si (2.40 to 2.44 Å) and 3.4 Pd–Pd (2.84 Å) bonds per nm², for the two new faces together.", "The slab's two sides differ, so its energy and stress are their means, and any pair of numbers is in the order of the terminations.", "The slab is bare and stoichiometric. A learned potential (PET-OMat) chose its cut and starting positions, from which r²SCAN relaxed it, with its middle held. A reconstruction may have been missed, and no other thickness was tried.", "The remaining notes are on the crystal's structure and ground state.", "r²SCAN can give a metal moments that are too large, or that the real one lacks, and can choose the wrong order.", "r²SCAN's large moments on Mn made several metals' volumes over 5% too large in our tests."], "caution": "The crystal's structure or ground state is in some doubt; see the notes after the results.", "structure": {"cell": {"a": 6.395, "c": 3.632}, "sites": [["Mn", "3f", 0.4115, 0, 0], ["Pd", "3g", 0.7419, 0, 0.5], ["Si", "1a", 0, 0, 0], ["Si", "2d", "1/3", "2/3", 0.5]], "relaxed_in": "r²SCAN", "starting_structure": "a calculated one from the Alexandria database", "slab": {"atoms": 108, "thickness_A": 13.2, "surface_cell": {"a": 6.39, "b": 18.27, "gamma": 90.0}}}, "values": {"mean_surface_energy_J_per_m2": 1.51, "work_function_eV": [4.61, 4.56], "mean_tensile_surface_stress_averaged_over_directions_N_per_m": 1.7, "outer_atoms_move_out_from_slab_middle_A": [{"Mn": -0.14, "Si": 0.0}, {"Pd": -0.22}], "moment_within_spheres_of_topmost_atoms_μB": [{"Mn": 3.92}, {"Mn": 4.0}], "their_moment_within_spheres_in_the_crystal_μB": [{"Mn": 3.71}, {"Mn": 3.71}]}, "ground_state": {"method": "r²SCAN", "program": "dft", "energy_above_hull_meV_per_atom": 1, "magnetic_order": "antiferromagnetic"}, "notes_on_the_results": {"notes": ["Another cut of this face gives 1.51 J/m².", "Another cut of this face gives 1.46 J/m².", "The remaining notes are on the crystal's structure and ground state.", "In its magnetic order, a distortion shifts atoms by up to 0.01 Å, which is averaged out in the structure that is given."]}, "run_times": {"this_property": ["The learned potential PET-OMat, first guess at the structure, which DFT may not use (36 atoms): 14 s on 4 vCPUs (Intel Xeon).", "The learned potential PET-OMat, screening and relaxations of candidate slabs, 4 runs: from 67 s (at most 96 atoms, 1 face) to 3.0 min (at most 113 atoms, 1 face) on 16 vCPUs, summing to 7.1 min.", "r²SCAN relaxation in a fixed cell, 5 runs (spin-polarised, cell with vacuum): from 1.7 min (36 atoms, 36 k-points, 6 steps) to 20 min (108 atoms, 12 k-points, 5 steps) on 16 vCPUs, summing to 45 min.", "r²SCAN single point, 8 runs (spin-polarised): from 36 s (36 atoms, 81 k-points, cell with vacuum) to 15 min (108 atoms, 27 k-points, cell with vacuum) on 16 vCPUs, summing to 55 min.", "Together these used 29 vCPU-hours.", "These runs were for 5 cuts of its faces together."]}}